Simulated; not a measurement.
{"formula": "Sc6Rh2Pd", "space_group": "Fmmm", "property": "electric field gradients and quadrupole couplings", "method": {"name": "r²SCAN", "program": "our DFT code", "known_error": "In our tests on 74 crystals, none a known magnet or with a U, 83 quadrupole couplings lay typically 10% from the measured ones, but small ones can be far off, and in four salts with nearly degenerate d orbitals Fe's Mössbauer splittings were mostly 1.6 to 3 times too large."}, "notes": ["The gradients are for atoms at rest. Vzz is the tensor's principal value of largest size. A coupling is the size of eQVzz/h, for the isotope's tabulated quadrupole moment Q (Stone, IAEA, INDC(NDS)-0833, 2021). A site's number counts its element's sites in the structure's order.", "The gradient at Pd is what is left of large parts that cancel. In our repeats of gradients over 0.3 × 10²¹ V/m² that passed our other checks, our DFT code's and VASP's sizes differed by over a quarter at 3 of 36 sites of Pd and 12 of 55 of Pt.", "The gradients are those of the magnetic state, whose order, uneven filling of the orbitals or slight distortion can give a site a gradient or an asymmetry that the structure's symmetry forbids. Where it makes a site's atoms differ, the largest is given. An NQR line leaves out the hyperfine field of that order, which would split it.", "The remaining notes are on the crystal's structure and ground state.", "r²SCAN can give a metal moments that are too large, or that the real one lacks, and can choose the wrong order."], "caution": "Some of these results are doubtful; see the notes after them.", "structure": {"cell": {"a": 4.659, "b": 10.826, "c": 13.971}, "sites": [["Sc", "8h", 0, 0.3545, 0], ["Sc", "16m", 0, 0.1442, 0.1691], ["Rh", "8i", 0, 0, 0.3341], ["Pd", "4a", 0, 0, 0]], "relaxed_in": "r²SCAN", "starting_structure": "a calculated one from the Alexandria database"}, "values": {"sites": {"Sc1": {"Vzz_1e21_V_per_m2": 1.28, "asymmetry": 0.57, "Vzz_axis": "along b", "isotope": "45Sc", "quadrupole_coupling_size_MHz": 6.81, "highest_NQR_line_MHz": 1.41}, "Sc2": {"Vzz_1e21_V_per_m2": 1.33, "asymmetry": 0.27, "Vzz_axis": "along b", "isotope": "45Sc", "quadrupole_coupling_size_MHz": 7.08, "highest_NQR_line_MHz": 1.51}, "Rh": {"Vzz_1e21_V_per_m2": -2.49, "asymmetry": 0.18}, "Pd": {"Vzz_1e21_V_per_m2": 0.57, "asymmetry": 0.91, "isotope": "105Pd", "quadrupole_coupling_size_MHz": 9.14, "highest_NQR_line_MHz": 2.45}}}, "ground_state": {"method": "r²SCAN", "program": "our DFT code", "energy_above_hull_meV_per_atom": 72, "magnetic_order": "ferromagnetic"}, "notes_on_the_results": {"notes": ["At Rh and Pd, a coarser mesh of k-points may change the gradient by up to a quarter, or by 0.04 × 10²¹ V/m² where it is small.", "Where the asymmetry is near 1, Vzz's sign and axis say little."]}, "run_times": {"this_property": ["Our DFT code, r²SCAN single point with electric field gradients, 2 runs (9 atoms, spin-polarised): 43 s (1,280 k-points) and 89 s (2,592 k-points) on 16 vCPUs (AMD EPYC)."]}}